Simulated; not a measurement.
{"formula": "SrCa3Pt", "space_group": "Cmmm", "property": "Bader charges", "method": {"name": "r²SCAN, with Bader's analysis of the density", "program": "our DFT code", "known_error": "In our tests on over 100 crystals, our DFT code's and VASP's mean charges of an element differed by 0.01 e in the median, and by about 0.3 e at most, in perchlorates, where our DFT code's match a calculation with all the electrons."}, "notes": ["A Bader charge is not an oxidation state: in a salt it's usually smaller, and in an alloy it also counts how the atoms share the space.", "Our own script averages the atoms' charges, and gives any maximum of the density on a bond between two like atoms of a non-metal or metalloid to those atoms.", "Electrons between the atoms, as in an electride, count as an atom's unless the density has a maximum there.", "The values leave out spin–orbit coupling."], "caution": "Some of these results are doubtful; see the notes after them.", "structure": {"cell": {"a": 10.744, "b": 15.601, "c": 4.216}, "sites": [["Sr", "4i", 0, 0.2954, 0], ["Ca", "2a", 0, 0, 0], ["Ca", "2c", 0.5, 0, 0.5], ["Ca", "8q", 0.2132, 0.1208, 0.5], ["Pt", "4g", 0.2891, 0, 0]], "relaxed_in": "r²SCAN", "starting_structure": "a calculated one from the Open Quantum Materials Database"}, "values": {"mean_charges_e": {"Sr": 0.86, "Ca": null, "Pt": -2.8}, "mean_basin_volumes_Å3": {"Sr": 33.2, "Ca": 28.0, "Pt": 53.3}, "electrons_outside_the_atoms_per_formula_unit": null}, "ground_state": {"method": "r²SCAN", "program": "our DFT code", "energy_above_hull_meV_per_atom": 33, "magnetic_order": "none"}, "notes_on_the_results": {"notes": ["The density has maxima away from the nuclei, whose 0.31 electrons per formula unit belong to no atom.", "Some are so faint that a small change of the density could remove them. Ca has +0.75 e with them and about +0.65 without, so its charge is not settled.", "The basins leave out 3% of the cell, where the density is under 0.001 electrons per bohr³ or belongs to no atom."]}, "run_times": {"this_property": ["Our DFT code, r²SCAN single point with Bader charges (10 atoms, 288 k-points): 42 s on 4 vCPUs (AMD EPYC)."]}}